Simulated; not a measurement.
{"formula": "V5Mo4Pd", "space_group": "P4/mmm", "property": "magnetic ordering temperature, exchange couplings and magnons", "method": {"name": "r²SCAN linear response, with a classical Monte Carlo", "program": "The DFT code and UppASD 6.0.2"}, "notes": ["The spins are turned slightly, with all the electrons free to relax, and the energy is mapped on E = −Σ J e·e over pairs of unit vectors, so a positive J favours parallel spins.", "The Curie–Weiss temperature is much rougher than an ordering temperature, and can have the wrong sign where couplings compete.", "A coupling's neighbours are the number of such pairs that an atom of its first site has, on average.", "An element's sites are numbered as they come in the structure.", "The remaining notes are on the crystal's structure and ground state.", "r²SCAN can give a metal moments that are too large, or that the real one lacks, and can choose the wrong order."], "caution": "Some of these results are doubtful; see the notes after them.", "values": {"curie_temperature_K": 180, "mean_field_temperature_K": 228, "curie_weiss_temperature_K": 228, "model_keeps_the_order": true, "magnon_bandwidth_meV": 216, "mean_spins_with_what_they_induce_μB": {"V3": 0.82}, "chief_couplings": [{"pair": "V3–V3", "distance_Å": 3.07, "neighbours": 4, "J_meV": 1.2}, {"pair": "V3–V3", "distance_Å": 3.23, "neighbours": 1, "J_meV": 9.9}, {"pair": "V3–V3", "distance_Å": 4.34, "neighbours": 4, "J_meV": 4.8}, {"pair": "V3–V3", "distance_Å": 4.46, "neighbours": 4, "J_meV": 2.1}, {"pair": "V3–V3", "distance_Å": 5.41, "neighbours": 4, "J_meV": 4.6}, {"pair": "V3–V3", "distance_Å": 6.86, "neighbours": 8, "J_meV": -0.48}, {"pair": "V3–V3", "distance_Å": 6.94, "neighbours": 4, "J_meV": -0.5}, {"pair": "V3–V3", "distance_Å": 14.83, "neighbours": 4, "J_meV": 0.5}]}, "structure": {"cell": {"a": 3.07, "c": 15.246}, "sites": [["V", "1a", 0, 0, 0], ["V", "2g", 0, 0, 0.2002], ["V", "2g", 0, 0, 0.3941], ["Mo", "2h", 0.5, 0.5, 0.0998], ["Mo", "2h", 0.5, 0.5, 0.3007], ["Pd", "1d", 0.5, 0.5, 0.5]], "relaxed_in": "r²SCAN", "starting_structure": "a calculated one from the Alexandria database"}, "ground_state": {"method": "r²SCAN", "program": "dft", "energy_above_hull_meV_per_atom": 34, "magnetic_order": "ferromagnetic", "kind_of_order_is_decided_in_this_method": false}, "notes_on_the_results": {"notes": ["In this calculation it is a metal. The moments on Mo2 (0.17 μB) and Pd (0.17 μB) count as induced, and not as spins. Induced moments are by Hirshfeld's partitioning.", "All of one atom's couplings add up to: V3 +58.9 meV. The model fades them out between 12 and 24 Å, and each sum is of the faded ones, though the chief couplings are given whole.", "In the model this order is stable against every small turn, so no spiral, canting or other order lies lower.", "Moments this small change their size as they turn, which the model leaves out, so the temperatures may be wrong by a factor of two or more.", "The magnons are from linear spin-wave theory without anisotropy, and the stiffness D of ħω = Dq² is 625 meV Å². That is an exchange stiffness A of 2.9 pJ/m. But the long waves depend too much on distant couplings for that to be given as a value. The higher magnons would be broadened by the electrons' spin flips. The model holds these small moments at a fixed size, so its magnons may be far off.", "The response is on a k-mesh of 648 points, with a smearing of 0.1 eV.", "A metal's distant couplings converge slowly. In our test on 142 metals of up to 16 atoms, by the force theorem, a k-mesh 1.5 times as fine, with the couplings faded out by 36 Å, changed the mean-field temperature by a median 1%. It changed those stiffnesses and magnon speeds that we would give as values by a median 3%, and one in ten by over 14%, and it reversed the order's stability against small turns in 9 of the metals.", "The remaining notes are on the crystal's structure and ground state.", "The magnetic order is undecided, since the lowest states are too close to rank with confidence."]}, "run_times": {"this_property": ["r²SCAN single point (10 atoms, 98 k-points, spin-polarised, light settings): 10 s on 4 vCPUs (AMD EPYC).", "r²SCAN single point with exchange couplings (10 atoms, 648 k-points, spin-polarised): 8.6 min on 8 vCPUs (Intel Xeon).", "UppASD, classical Heisenberg Monte Carlo temperature scan with the model's ground state and spin waves (2 spins and 817 couplings per cell, supercells of some thousands of spins): 6.8 min on 2 vCPUs (AMD EPYC).", "Together these used 83 vCPU-minutes."]}}